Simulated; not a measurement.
{"material": "amorphous Al₇₂Ge₂₈ oxide", "family": "silicate glasses and oxynitrides", "design": {"base": "Al", "second": "Ge", "second_percent": 28, "third": null, "third_percent": 0, "fourth": null, "fourth_percent": 0, "nitrogen": 0}, "nominal_atomic_percent": {"Al": 27.27, "Ge": 10.61, "O": 62.12}, "method": "One cell of this glass, which learned potentials quenched from the melt and DFT then relaxed. One cell's values scatter about the glass's. Springs kept the hot anions from pairing. So fast a quench leaves more disorder than a real glass has, and the composition may really crystallise or unmix. VASP then calculated the cells in r²SCAN+rVV10 at one k-point, without spin. A cell counts as relaxed if no force is over 0.15 eV/Å. A learned potential proposes how the ions follow a strain or a field, and directions in which it slides are pinned. That can leave one cell's modulus a fifth too high. The moduli are Voigt's averages, an upper bound. Neighbours are counted within 1.32 times the cation's usual distance to its three nearest anions, and their means are over the cations. The mean bond length averages each kind of bond's median. The formation energy is from the elements' crystals and molecules, whose runs had their own cutoff and k-meshes, with no correction. The electrons' responses are plain r²SCAN's. The spectrum is of independent electrons on a finer mesh, with the empty bands raised by HSE06's shift. Tauc's line is fitted where α is 30,000 to 200,000 per cm, and no gap is given where it ends well below the cells' lowest transitions. The index is at 633 nm, from ε∞ in a finite field, with that spectrum's dispersion.", "check_against_measurements": {"summary": "Against measurements on dense films and bulk glasses of oxides and oxynitrides, this method's mean error, and its root-mean-square error in a change, were: density 1% low and 5% (45 cases); Young's modulus 18% low and 21% (29 cases); index 1% high and 3% (34 cases); dielectric constant κ 3% low and 37% (76 cases); Tauc gap 13% low and 23% (31 cases, and 1 with no value). Over amorphous materials of all sorts, they were 1% high and 2% for 50 bond lengths, and 1% high and 13% for 53 coordination numbers. No formation energy or thermal conductivity was compared.", "properties": {"density": {"bar": "met", "least_change_taken_as_resolved": "12%"}, "Young's modulus": {"bar": "missed, with an error in a change of 21% (23% among films), against a bar of 11% and 64% for predicting no change", "least_change_taken_as_resolved": "26%"}, "refractive index": {"bar": "missed, with an error in a change of 4.1% among films, against a bar of 3.5% and 19% for predicting no change", "least_change_taken_as_resolved": "7%"}, "dielectric constant κ": {"bar": "missed, with an error in a change of 37% (45% among films), against a bar of 15% and 90% for predicting no change", "least_change_taken_as_resolved": "45%"}, "Tauc gap": {"bar": "missed, with an error in a change of 23%, against a bar of 9% and 39% for predicting no change", "least_change_taken_as_resolved": "26%"}, "mean bond length": {"bar": "missed, with an error in a change of 2.7% among films, against a bar of 2% and 22% for predicting no change", "least_change_taken_as_resolved": "4%"}, "mean coordination number": {"bar": "missed, with an error in a change of 13% (15% among films), against a bar of 10% and 69% for predicting no change", "least_change_taken_as_resolved": "17%"}}}, "atoms_in_the_cell": {"Al": 28, "Ge": 10, "O": 62}, "density_g_per_cm3": 3.684, "youngs_modulus_gpa": 143.13, "mean_coordination": 4.632, "mean_bond_length_angstrom": 1.826, "formation_energy_ev_per_atom": -2.76, "bulk_modulus_gpa": 106.745, "shear_modulus_gpa": 56.063, "failures": [], "structure_from_the_learned_potential": {"cubic_cell_side_angstrom": 10.376, "positions_angstrom": {"Al": [[2.122, 7.001, 0.162], [1.247, 3.42, 8.241], [7.17, 5.275, 1.415], [0.359, 6.43, 8.331], [4.307, 1.03, 4.667], [1.785, 1.504, 6.483], [10.188, 4.756, 3.798], [9.142, 5.563, 6.313], [6.723, 2.164, 5.838], [3.084, 1.494, 2.086], [8.079, 0.43, 1.798], [5.562, 2.381, 0.55], [0.373, 9.74, 5.253], [9.902, 5.946, 1.211], [2.177, 4.649, 2.731], [3.132, 8.483, 5.045], [9.576, 2.279, 5.462], [7.869, 9.81, 4.552], [4.724, 6.402, 3.388], [7.288, 6.485, 4.515], [6.4, 10.225, 9.603], [1.541, 10.044, 0.456], [8.818, 8.176, 2.447], [5.281, 9.798, 6.95], [3.745, 1.453, 9.131], [1.749, 7.681, 2.741], [1.779, 5.774, 6.106], [0.47, 1.84, 2.959]], "Ge": [[5.177, 7.344, 0.34], [2.203, 9.307, 7.986], [9.142, 9.193, 9.579], [8.283, 3.738, 8.064], [8.1, 8.415, 7.001], [5.416, 3.651, 3.289], [5.132, 9.445, 2.691], [9.545, 2.981, 0.25], [5.659, 4.083, 8.195], [4.813, 6.703, 6.7]], "O": [[9.85, 3.073, 3.922], [6.442, 5.519, 3.125], [5.861, 5.784, 0.383], [1.605, 7.809, 8.564], [5.138, 0.39, 8.521], [3.111, 6.971, 6.179], [8.605, 3.721, 6.267], [7.656, 8.053, 3.83], [2.384, 6.133, 1.726], [6.832, 9.335, 6.099], [2.611, 2.195, 7.981], [1.513, 8.788, 4.377], [5.239, 7.721, 2.203], [3.265, 7.352, 3.683], [6.77, 1.059, 0.485], [1.827, 8.482, 1.112], [5.504, 6.649, 5.049], [0.364, 4.726, 2.168], [1.463, 5.094, 4.479], [7.775, 6.746, 6.396], [3.479, 9.423, 6.696], [1.119, 10.213, 6.889], [9.056, 9.959, 3.134], [4.011, 4.742, 3.218], [7.092, 4.945, 8.639], [8.102, 1.23, 5.294], [5.408, 1.009, 5.985], [0.338, 1.009, 4.683], [9.213, 9.13, 5.785], [2.803, 1.544, 5.151], [0.434, 2.596, 6.808], [6.163, 3.431, 4.802], [0.01, 7.315, 2.532], [5.438, 7.99, 7.647], [6.665, 2.785, 7.475], [0.487, 6.324, 10.137], [2.033, 2.862, 2.684], [9.207, 7.813, 8.423], [8.286, 6.696, 1.497], [4.467, 9.583, 4.393], [4.613, 5.041, 7.225], [5.955, 8.84, 0.092], [1.747, 5.033, 7.741], [0.199, 10.093, 9.676], [8.527, 9.267, 0.856], [8.638, 2.452, 9.19], [6.251, 3.504, 1.703], [8.698, 4.469, 0.712], [6.642, 10.346, 2.984], [3.713, 7.162, 9.862], [7.806, 9.808, 8.548], [3.869, 1.814, 0.529], [8.876, 5.606, 4.519], [1.423, 0.736, 1.82], [9.351, 1.786, 1.575], [0.24, 6.579, 6.458], [4.577, 1.995, 3.163], [3.779, 10.169, 1.969], [9.558, 5.027, 8.066], [4.941, 3.067, 9.373], [2.695, 10.287, 9.394], [0.741, 3.197, 9.917]]}}, "structure_relaxed_by_dft": {"cubic_cell_side_angstrom": 10.369, "positions_angstrom": {"Al": [[2.119, 6.998, 0.144], [1.259, 3.398, 8.236], [7.165, 5.268, 1.409], [0.347, 6.428, 8.328], [4.305, 1.035, 4.656], [1.762, 1.488, 6.457], [10.181, 4.746, 3.797], [9.135, 5.566, 6.305], [6.714, 2.169, 5.836], [3.084, 1.501, 2.088], [8.077, 0.434, 1.805], [5.563, 2.378, 0.553], [0.357, 9.721, 5.249], [9.888, 5.947, 1.213], [2.179, 4.647, 2.723], [3.127, 8.477, 5.037], [9.561, 2.279, 5.468], [7.856, 9.803, 4.554], [4.72, 6.399, 3.386], [7.283, 6.484, 4.511], [6.399, 10.223, 9.596], [1.547, 10.042, 0.456], [8.812, 8.174, 2.447], [5.276, 9.802, 6.941], [3.747, 1.455, 9.123], [1.748, 7.675, 2.733], [1.783, 5.762, 6.107], [0.475, 1.831, 2.97]], "Ge": [[5.175, 7.338, 0.328], [2.204, 9.294, 7.986], [9.144, 9.176, 9.574], [8.283, 3.74, 8.06], [8.066, 8.411, 7.006], [5.425, 3.662, 3.287], [5.133, 9.438, 2.686], [9.547, 2.98, 0.259], [5.658, 4.087, 8.198], [4.815, 6.707, 6.704]], "O": [[9.844, 3.063, 3.92], [6.434, 5.515, 3.122], [5.852, 5.773, 0.377], [1.604, 7.794, 8.57], [5.136, 0.389, 8.515], [3.107, 6.968, 6.174], [8.61, 3.729, 6.258], [7.648, 8.05, 3.821], [2.382, 6.124, 1.712], [6.811, 9.333, 6.081], [2.608, 2.171, 7.961], [1.507, 8.786, 4.369], [5.23, 7.71, 2.198], [3.258, 7.346, 3.676], [6.773, 1.056, 0.491], [1.828, 8.476, 1.103], [5.499, 6.652, 5.045], [0.36, 4.722, 2.164], [1.462, 5.084, 4.48], [7.763, 6.74, 6.384], [3.483, 9.41, 6.693], [1.113, 10.19, 6.882], [9.058, 9.954, 3.142], [4.006, 4.744, 3.21], [7.089, 4.953, 8.641], [8.091, 1.231, 5.296], [5.399, 1.018, 5.978], [0.345, 1.007, 4.703], [9.193, 9.122, 5.789], [2.803, 1.551, 5.143], [0.42, 2.579, 6.819], [6.167, 3.444, 4.808], [0.009, 7.312, 2.527], [5.457, 7.993, 7.654], [6.67, 2.789, 7.472], [0.479, 6.319, 10.133], [2.032, 2.864, 2.68], [9.207, 7.8, 8.417], [8.271, 6.695, 1.498], [4.463, 9.576, 4.391], [4.607, 5.038, 7.216], [5.958, 8.84, 0.102], [1.744, 5.016, 7.734], [0.201, 10.096, 9.673], [8.53, 9.262, 0.863], [8.634, 2.446, 9.193], [6.257, 3.509, 1.693], [8.692, 4.469, 0.713], [6.644, 10.348, 2.99], [3.713, 7.156, 9.836], [7.8, 9.79, 8.538], [3.864, 1.818, 0.53], [8.867, 5.603, 4.507], [1.423, 0.732, 1.828], [9.347, 1.785, 1.587], [0.246, 6.574, 6.45], [4.582, 2.001, 3.16], [3.775, 10.169, 1.972], [9.542, 5.041, 8.064], [4.939, 3.051, 9.364], [2.7, 10.281, 9.393], [0.756, 3.182, 9.915]]}}, "run_times": ["melt and quench on the learned potential PET-MAD-S 1.6 (with VASP's single points, to correct its pressure), 6 runs (100 to 103 atoms): 3,711 to 9,202 s each on 4 vCPUs (AMD EPYC, Intel Xeon).", "r²SCAN+rVV10 relaxation in VASP, 6 runs (100 to 103 atoms): 327 to 580 s each on 16 vCPUs (AMD EPYC, Intel Xeon).", "r²SCAN response to a field in VASP, 4 runs (103 atoms): 665 to 1,542 s each on 16 vCPUs (AMD EPYC, Intel Xeon).", "r²SCAN+rVV10 force constants in VASP, 4 runs (103 atoms): 856 to 1,238 s each on 16 vCPUs (AMD EPYC).", "r²SCAN+rVV10 elastic constants in VASP, 6 runs (100 to 103 atoms): 1,424 to 3,075 s each on 16 vCPUs (AMD EPYC).", "HSE06 levels in VASP, 4 runs (103 atoms): 160 to 234 s each on 16 vCPUs (AMD EPYC, Intel Xeon).", "r²SCAN optical spectrum in VASP, 4 runs (103 atoms): 450 to 948 s each on 16 vCPUs (AMD EPYC, Intel Xeon)."]}